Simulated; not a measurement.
{"formula": "HfS2", "space_group": "P-3m1", "property": "large polarons", "method": {"name": "r²SCAN+rVV10, by Fröhlich's model and Feynman's solution of it, from the band masses, the Born charges and the vibrations at Γ, with the response to a field in r²SCAN", "program": "dft", "known_error": "In our tests on six simple semiconductors and halides, the electrons' coupling lay within 20% of the value that follows from measurements in five (listed by Devreese, arXiv:cond-mat/0004497) and was half of it in CuCl (whose measured phonon we took from memory), and holes, edges of d or f bands and compounds of Pb, Bi or Po weren't tested."}, "notes": ["Spin–orbit coupling is left out. Where an edge is made of the levels of Hf, other than s levels, it can change that carrier's mass severalfold, and the other values change with the mass.", "Masses are in electron masses, at the polar phonons' energy from each band edge, and α is the Fröhlich coupling. The model leaves out short-range forces, which can trap a carrier whatever its α.", "Here k is in the reciprocal vectors of the cell that is given.", "The remaining notes are on the crystal's structure and ground state.", "A crystal with this formula and space group has been made, but this one began from another, predicted structure, and needn't have the same arrangement of atoms.", "The gap in r²SCAN+rVV10 is typically 20 to 30% too narrow, by our tests."], "caution": "Some of these results are doubtful; see the notes after them.", "values": {"electron_frohlich_coupling": 1.56, "electron_polaron_binding_meV": 56, "electron_polaron_mass_m_e": 0.93, "hole_frohlich_coupling": 1.84, "hole_polaron_binding_meV": 69, "hole_polaron_mass_m_e": 1.3, "mean_longitudinal_polar_phonon_meV": 36}, "structure": {"cell": {"a": 3.63, "c": 5.88}, "sites": [["Hf", "1a", 0, 0, 0], ["S", "2d", "1/3", "2/3", 0.2446]], "relaxed_in": "r²SCAN+rVV10", "starting_structure": "a guess, made by putting other elements into another crystal's structure, and relaxing or resizing it with learned potentials"}, "ground_state": {"method": "r²SCAN+rVV10", "program": "dft", "energy_above_hull_meV_per_atom": 0, "magnetic_order": "none"}, "notes_on_the_results": {"notes": ["ε∞ is 7.51 and ε₀ is 25.3, and 1/ε∞ − 1/ε₀, as a mean over directions, is 0.0882. The longitudinal polar modes that screen most lie between 29 and 40 meV.", "Electrons, at L: the conductivity mass is 0.63, and α uses ⟨√m⟩² = 0.82. Summed over the polar modes, α is 1.56, and with a mean phonon of 35 meV the length √(ħ/2mω) is 11.5 Å. The polaron is bound by 56.2 meV, and its mass is 0.93. With the band's anisotropy, the coupling adds to the polaron's mass, to first order, as α = 2.11 would in a round band. By direction and band, the masses run from about 0.27 to 3.0 or more, so one mass stands for them only roughly.", "Holes, at a point near k = (0.07, 0.02, 0): the conductivity mass is 0.78, and α uses ⟨√m⟩² = 1.2. Summed over the polar modes, α is 1.84, and with a mean phonon of 37 meV the length √(ħ/2mω) is 9.4 Å. The polaron is bound by 69.3 meV, and its mass is 1.3. With the band's anisotropy, the coupling adds to the polaron's mass, to first order, as α = 2.78 would in a round band. By direction and band, the masses run from about 0.31 to 4.9 or more, so one mass stands for them only roughly.", "Each band within 0.12 eV of an edge is calculated out to 0.4 Å⁻¹ from it, and interpolated smoothly between the calculated directions. The conductivity mass is from the carriers' mean squared speed in those bands, by Boltzmann's weights. Their kT is set to two fifths of the phonons' energy, so that a parabolic band's current would be carried at that energy.", "For the coupling and the range of masses, a band is taken as a parabola in each direction, which understates α and the polaron's mass where it flattens further out. Where it doesn't reach the phonons' energy, the parabola is fitted where it comes nearest to that, and is rough. In the coupling, a split-off band counts by its Boltzmann factor at 300 K, or is left out if it's over 0.04 eV away and flat in some direction. A polaron's mass is the conductivity mass times the factor that Feynman's whole solution gives for the ellipsoid that best fits its band.", "With so narrow a calculated gap, ε∞ and a light band's mass can be far off, and the polarons' values with them.", "The remaining notes are on the crystal's structure and ground state.", "The crystal's relaxation began in space group P-3m1 with 9 atoms in the primitive cell, and ended within 0.03 Å of a smaller cell in that group.", "Only estimates put some other structures of this formula higher, so one may still be lower. They rest on stored DFT results in the DFT code's r²SCAN, shifted by a fit to the scale of the DFT code's r²SCAN+rVV10. Only the shift depends on structures that a learned potential relaxed."]}, "run_times": {"this_property": ["r²SCAN+rVV10 finite-difference Γ-point phonons with their ground state (3 atoms, 288 k-points): 12 s on 4 vCPUs (AMD EPYC).", "r²SCAN DFPT permittivity and Born charges with their ground state (3 atoms, 288 k-points, 288-point k-mesh for the density and further k-points of its own for the field's response): 17 s on 4 vCPUs (AMD EPYC).", "r²SCAN+rVV10 single point with band energies, 6 runs (3 atoms, 196 k-points): from 3 s (bands at 4 k-points) to 5 s (bands at 1 k-point) on 4 vCPUs (AMD EPYC), summing to 25 s.", "Together these used 3.6 vCPU-minutes."]}}